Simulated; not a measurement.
{"formula": "RbCu3O2", "space_group": "P-3m1", "property": "Bader charges", "method": {"name": "r²SCAN, with Bader's analysis of the density", "program": "our DFT code", "known_error": "In our tests on over 100 crystals, our DFT code's and VASP's mean charges of an element differed by 0.01 e in the median, and by about 0.3 e at most, in perchlorates, where our DFT code's match a calculation with all the electrons."}, "notes": ["A Bader charge is not an oxidation state: in a salt it's usually smaller, and in an alloy it also counts how the atoms share the space.", "Our own script averages the atoms' charges, and gives any maximum of the density on a bond between two like atoms of a non-metal or metalloid to those atoms.", "The remaining notes are on the crystal's structure and ground state.", "r²SCAN binds monovalent Cu in oxides too weakly against divalent Cu and the metal, by about 0.1 eV for each Cu atom in our test against measurement. So it makes Cu₂O unstable against CuO and Cu, though the real one is stable.", "r²SCAN puts Cu's and Ag's filled d levels too high, so such a compound's gap is typically 0.8 to 1.5 eV too narrow, and can close."], "values": {"mean_charges_e": {"Rb": 0.85, "Cu": 0.46, "O": -1.11}, "mean_basin_volumes_Å3": {"Rb": 28.5, "Cu": 18.5, "O": 16.4}}, "structure": {"cell": {"a": 5.062, "c": 5.26}, "sites": [["Rb", "1a", 0, 0, 0], ["Cu", "3f", 0.5, 0, 0.5], ["O", "2d", "1/3", "2/3", 0.289]], "relaxed_in": "r²SCAN", "starting_structure": "a calculated one, made by putting other elements into a structure from the Materials Project or the Crystallography Open Database and relaxing it with the learned potential PET-OMat"}, "ground_state": {"method": "r²SCAN", "program": "our DFT code", "energy_above_hull_meV_per_atom": 11, "magnetic_order": "none"}, "run_times": {"this_property": ["Our DFT code, r²SCAN single point with Bader charges (6 atoms, 448 k-points): 13 s on 4 vCPUs (Intel Xeon)."]}}